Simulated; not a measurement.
{"material": "amorphous AlTaO₄ on GaAs", "family": "amorphous insulators on silicon, germanium and other cubic channels", "design": {"channel": "GaAs", "host": "Al", "guest": "Ta", "share": 0.5, "nitrogen": 0}, "what": "one periodic stack of amorphous AlTaO₄ and GaAs(001), with two interfaces", "formula": "Al23Ga48Ta23As40O104", "method": "A stack is periodic, with two abrupt interfaces on GaAs(001), and has no native oxide, interlayer, hydrogen or fixed charge. Both of the channel's faces end in Ga. The insulator has just enough extra anions to take the electrons of the faces' cut bonds. The insulator was melted and quenched between the faces by the learned potential PET-MAD, with every mass set to 25 u, under restraints that keep the channel whole, its back bonds free of anions, the anions apart and the film unpolarised. Then r²SCAN relaxed it for up to about eight steps at one k-point, with the channel's inner planes held, and lined up the two sides by the potentials at their atoms. The insulator's edges are medians over 6 cells of the glass alone, which PET-MAD quenched and r²SCAN relaxed. They are from PBE0 with 1/ε∞ of exact exchange, in one snapshot of PET-MAD's zero-point and 300 K vibrations. The channel's edges are HSE06's at r²SCAN's lattice, with the valence edge raised as spin–orbit coupling raises r²SCAN's. The code is our DFT code, but for the channel's lattice and spin–orbit shift and the glass's ε∞, which are VASP's.", "check_against_measurements": {"summary": "This method failed its check, against internal photoemission from one group on 12 channels and photoemission from seven groups on silicon. Between channels, a change in the insulator's conduction edge over the channel's valence edge was 0.68 eV off (root mean square), where 0.5 was allowed and predicting no change gives 0.70. A change of insulator was 0.69 eV off for electrons, against 0.64, and 0.87 for holes, against 0.92. Without silica, both were about twice as far off as predicting no change. Against internal photoemission, the conduction edges of insulators other than silica lay 0.5 eV too low on silicon, on average, and 0.5 eV too high on germanium. Barriers for holes were 0.7 eV too high on average, and Al₂O₃'s and HfO₂'s on silicon 0.9 to 2.3 eV too high. Nine of the alloy channels weren't compared, SiGe among them. The channel's gap, which the barrier for electrons subtracts, is unchecked, as are the density, the permittivity and the bonds.", "properties": {}}, "caveats": ["The potential feels no long-range field, and it sets where the ions near the interface end up, and so the interface's dipole. Melting eight pairs again in r²SCAN moved their mean barriers by up to 0.7 eV, and the standard errors leave that out.", "A stack has a gap if r²SCAN gives it over 0.3 eV at its one k-point. The others are averaged in, and the mean is unsound if they are the majority.", "By our own rule, a cell is partly crystallised if its cations' strongest Bragg peak is over half a perfect crystal's. Glassy ones have 0.15 to 0.4 of it, and some lie between.", "The hybrid's gaps of these glasses can miss those of real films by about 2 eV either way. Silica's is 9.9 eV against a measured 8.9 (Afanas'ev and Stesmans, 2000)."], "against_photoemission": "This very pair wasn't compared. In the check's Al₂O₃ on GaAs, the insulator's conduction edge over the channel's valence edge is 0.12 eV below one group's measured value, and the barrier for holes is 1.19 eV above what follows from that group's gap of the insulator. In the check's AlLaO₃ on GaAs, the insulator's conduction edge over the channel's valence edge is 0.48 eV above one group's measured value, and the barrier for holes is 0.13 eV below what follows from that group's gap of the insulator. This design may miss by another amount.", "this_stack": {"electron_barrier_ev": 1.362, "hole_barrier_ev": 3.768, "r2scan_gap_at_one_k_point_ev": 1.396}, "mean_of_all_stacks": {"electron_barrier_ev": 1.61, "hole_barrier_ev": 3.52, "percent_with_a_gap": 100.0}, "partly_crystallised": false, "strongest_bragg_peak_of_the_cations": 0.186, "mean_atom_of_the_channel_faces": {"bonds_to_insulator_anions": 2.125, "bonds_to_insulator_cations": 0.25, "bonds_along_the_face": 0.0, "share_with_under_four_bonds": 0.062}, "largest_force_left_ev_angstrom": 0.055, "quench_ps": 13.8, "structure_from_learned_potential": {"lattice_angstrom": [[11.336, 0.0, 0.0], [0.0, 11.336, 0.0], [0.0, 0.0, 33.696]], "sites_fractional": [["Ga", 0.0156, 0.0349, 0.4405], ["Ga", 0.2407, 0.2441, 0.4157], ["Ga", 0.0528, 0.5047, 0.425], ["Ga", 0.2446, 0.722, 0.4228], ["Ga", 0.5328, 0.0429, 0.4195], ["Ga", 0.7471, 0.2533, 0.4117], ["Ga", 0.512, 0.4954, 0.4168], ["Ga", 0.7562, 0.6638, 0.4298], ["As", 0.1301, 0.3758, 0.3734], ["As", 0.3803, 0.1288, 0.3782], ["As", 0.1275, 0.8834, 0.3889], ["As", 0.3785, 0.6202, 0.3777], ["As", 0.6303, 0.3823, 0.3706], ["As", 0.8851, 0.1179, 0.3823], ["As", 0.6395, 0.8748, 0.3867], ["As", 0.8941, 0.6108, 0.3791], ["Ga", 0.9972, 0.2473, 0.3367], ["Ga", 0.2478, 0.9957, 0.3396], ["Ga", 0.0067, 0.76, 0.3406], ["Ga", 0.2537, 0.5027, 0.3344], ["Ga", 0.4995, 0.252, 0.3344], ["Ga", 0.7509, 0.9974, 0.3393], ["Ga", 0.508, 0.7601, 0.3399], ["Ga", 0.7597, 0.5092, 0.3337], ["As", 0.125, 0.125, 0.2944], ["As", 0.375, 0.375, 0.2944], ["As", 0.125, 0.625, 0.2944], ["As", 0.375, 0.875, 0.2944], ["As", 0.625, 0.125, 0.2944], ["As", 0.875, 0.375, 0.2944], ["As", 0.625, 0.625, 0.2944], ["As", 0.875, 0.875, 0.2944], ["Ga", 0.0, 0.0, 0.2523], ["Ga", 0.25, 0.25, 0.2523], ["Ga", 0.0, 0.5, 0.2523], ["Ga", 0.25, 0.75, 0.2523], ["Ga", 0.5, 0.0, 0.2523], ["Ga", 0.75, 0.25, 0.2523], ["Ga", 0.5, 0.5, 0.2523], ["Ga", 0.75, 0.75, 0.2523], ["As", 0.125, 0.375, 0.2103], ["As", 0.375, 0.125, 0.2103], ["As", 0.125, 0.875, 0.2103], ["As", 0.375, 0.625, 0.2103], ["As", 0.625, 0.375, 0.2103], ["As", 0.875, 0.125, 0.2103], ["As", 0.625, 0.875, 0.2103], ["As", 0.875, 0.625, 0.2103], ["Ga", 0.0, 0.25, 0.1682], ["Ga", 0.25, 0.0, 0.1682], ["Ga", 0.0, 0.75, 0.1682], ["Ga", 0.25, 0.5, 0.1682], ["Ga", 0.5, 0.25, 0.1682], ["Ga", 0.75, 0.0, 0.1682], ["Ga", 0.5, 0.75, 0.1682], ["Ga", 0.75, 0.5, 0.1682], ["As", 0.125, 0.125, 0.1262], ["As", 0.375, 0.375, 0.1262], ["As", 0.125, 0.625, 0.1262], ["As", 0.375, 0.875, 0.1262], ["As", 0.625, 0.125, 0.1262], ["As", 0.875, 0.375, 0.1262], ["As", 0.625, 0.625, 0.1262], ["As", 0.875, 0.875, 0.1262], ["Ga", 0.0005, 0.0021, 0.0844], ["Ga", 0.2489, 0.2506, 0.084], ["Ga", 0.9964, 0.5018, 0.0845], ["Ga", 0.2498, 0.7525, 0.0833], ["Ga", 0.4999, 0.9969, 0.0839], ["Ga", 0.7452, 0.257, 0.0885], ["Ga", 0.5004, 0.506, 0.0819], ["Ga", 0.744, 0.7533, 0.0829], ["As", 0.1203, 0.3779, 0.0428], ["As", 0.3688, 0.1201, 0.0433], ["As", 0.1381, 0.8901, 0.0421], ["As", 0.3724, 0.6296, 0.0369], ["As", 0.6387, 0.3805, 0.0425], ["As", 0.8682, 0.1385, 0.0489], ["As", 0.611, 0.8662, 0.041], ["As", 0.8693, 0.6186, 0.0397], ["Ga", 0.9878, 0.256, 0.0031], ["Ga", 0.274, 0.0115, 0.9837], ["Ga", 0.0187, 0.7405, 0.0101], ["Ga", 0.2257, 0.5138, 0.999], ["Ga", 0.523, 0.2324, 0.0106], ["Ga", 0.7318, 0.0187, 0.0124], ["Ga", 0.4498, 0.7716, 0.9863], ["Ga", 0.7799, 0.466, 0.9936], ["O", 0.598, 0.0966, 0.7036], ["O", 0.7873, 0.4677, 0.8118], ["O", 0.4054, 0.536, 0.9044], ["O", 0.2563, 0.5265, 0.5141], ["Al", 0.5176, 0.6977, 0.4783], ["Al", 0.9005, 0.4159, 0.8421], ["Al", 0.5146, 0.6002, 0.5644], ["O", 0.7366, 0.4788, 0.7355], ["O", 0.8391, 0.7628, 0.6396], ["O", 0.2467, 0.7773, 0.8785], ["O", 0.2674, 0.1546, 0.956], ["Ta", 0.1448, 0.5051, 0.7978], ["O", 0.6528, 0.253, 0.7629], ["Al", 0.8517, 0.149, 0.8774], ["O", 0.5799, 0.4129, 0.6641], ["O", 0.8264, 0.5992, 0.472], ["O", 0.4667, 0.3153, 0.9671], ["O", 0.9378, 0.9056, 0.7738], ["O", 0.2241, 0.338, 0.4612], ["O", 0.9975, 0.8321, 0.8556], ["O", 0.0514, 0.1696, 0.6086], ["O", 0.9079, 0.3573, 0.9683], ["Ta", 0.2982, 0.6808, 0.5217], ["O", 0.5355, 0.0193, 0.5605], ["O", 0.1349, 0.1481, 0.4427], ["O", 0.0106, 0.8423, 0.7006], ["O", 0.7022, 0.1649, 0.8887], ["Ta", 0.7246, 0.7671, 0.6803], ["O", 0.9097, 0.52, 0.8814], ["O", 0.8206, 0.7125, 0.7227], ["O", 0.4641, 0.0246, 0.6385], ["O", 0.6147, 0.1806, 0.4357], ["O", 0.3323, 0.7287, 0.9436], ["O", 0.5876, 0.7158, 0.9603], ["O", 0.3616, 0.737, 0.4699], ["Al", 0.0058, 0.9668, 0.7309], ["O", 0.1404, 0.6218, 0.4454], ["O", 0.9433, 0.1602, 0.4762], ["O", 0.4792, 0.5934, 0.5135], ["Ta", 0.2885, 0.9802, 0.7721], ["O", 0.7173, 0.3638, 0.592], ["Ta", 0.3332, 0.291, 0.9376], ["Ta", 0.6595, 0.7857, 0.9172], ["Ta", 0.6385, 0.3594, 0.72], ["O", 0.4108, 0.0153, 0.7276], ["O", 0.8152, 0.4195, 0.5296], ["Al", 0.9245, 0.1017, 0.5908], ["O", 0.1436, 0.715, 0.6271], ["Ta", 0.764, 0.0988, 0.6809], ["Al", 0.5956, 0.2949, 0.4726], ["O", 0.4852, 0.2478, 0.603], ["Ta", 0.8689, 0.8941, 0.8223], ["O", 0.9839, 0.6007, 0.6691], ["O", 0.3701, 0.5864, 0.6605], ["O", 0.4578, 0.2782, 0.7306], ["Ta", 0.5844, 0.8394, 0.7793], ["Al", 0.144, 0.7964, 0.8382], ["Al", 0.0373, 0.8671, 0.5306], ["O", 0.652, 0.6784, 0.781], ["Ta", 0.97, 0.6873, 0.6132], ["Ta", 0.4074, 0.4446, 0.8506], ["O", 0.5629, 0.379, 0.8691], ["O", 0.4801, 0.4687, 0.5917], ["O", 0.9744, 0.5842, 0.7589], ["O", 0.8455, 0.9713, 0.9765], ["O", 0.9058, 0.551, 0.5949], ["Ta", 0.9917, 0.9916, 0.9535], ["O", 0.0219, 0.4044, 0.8117], ["O", 0.8827, 0.3043, 0.8794], ["Ta", 0.555, 0.2142, 0.8734], ["Al", 0.5335, 0.0308, 0.9491], ["O", 0.6223, 0.2482, 0.5199], ["O", 0.7469, 0.4917, 0.9425], ["O", 0.4716, 0.3942, 0.4609], ["O", 0.2372, 0.4566, 0.8402], ["O", 0.1086, 0.2474, 0.5278], ["Ta", 0.7975, 0.5953, 0.7783], ["O", 0.538, 0.16, 0.8227], ["O", 0.3595, 0.2988, 0.8814], ["O", 0.5943, 0.629, 0.4393], ["O", 0.066, 0.6705, 0.901], ["O", 0.2027, 0.9171, 0.8138], ["O", 0.7363, 0.3592, 0.456], ["O", 0.001, 0.8109, 0.9591], ["O", 0.0504, 0.1144, 0.9839], ["Ta", 0.176, 0.2151, 0.5763], ["Ta", 0.5044, 0.9565, 0.685], ["O", 0.4402, 0.3945, 0.8002], ["Ta", 0.5191, 0.1435, 0.7641], ["O", 0.1381, 0.6659, 0.8109], ["O", 0.9782, 0.9964, 0.556], ["Al", 0.7467, 0.2842, 0.5463], ["O", 0.1536, 0.0062, 0.7406], ["O", 0.6634, 0.607, 0.5739], ["O", 0.5857, 0.8119, 0.5037], ["Ta", 0.2675, 0.7107, 0.6646], ["O", 0.37, 0.835, 0.6752], ["O", 0.9764, 0.7674, 0.5662], ["O", 0.2449, 0.4565, 0.7562], ["O", 0.1714, 0.9312, 0.9453], ["O", 0.8653, 0.0513, 0.8374], ["Al", 0.927, 0.6776, 0.8735], ["O", 0.6447, 0.9418, 0.9284], ["O", 0.8887, 0.0568, 0.7128], ["O", 0.6127, 0.1108, 0.9859], ["O", 0.2388, 0.4146, 0.9555], ["O", 0.2956, 0.1019, 0.5796], ["Ta", 0.5927, 0.9743, 0.5113], ["O", 0.8637, 0.6922, 0.8219], ["Al", 0.8946, 0.0605, 0.5128], ["O", 0.9474, 0.0721, 0.9091], ["O", 0.4895, 0.02, 0.4718], ["O", 0.8462, 0.1701, 0.5523], ["Al", 0.332, 0.4003, 0.492], ["O", 0.423, 0.9362, 0.971], ["Ta", 0.0088, 0.6819, 0.7138], ["O", 0.174, 0.7897, 0.5258], ["O", 0.5879, 0.8242, 0.7217], ["O", 0.4742, 0.1268, 0.914], ["Al", 0.3928, 0.4097, 0.7511], ["O", 0.7499, 0.0064, 0.5037], ["O", 0.3817, 0.6928, 0.5703], ["Al", 0.5103, 0.5476, 0.6779], ["O", 0.9879, 0.4002, 0.4635], ["O", 0.7462, 0.2634, 0.688], ["Al", 0.5812, 0.3659, 0.6148], ["O", 0.8242, 0.089, 0.6305], ["O", 0.3504, 0.1212, 0.7884], ["Al", 0.7742, 0.5051, 0.572], ["O", 0.6136, 0.6585, 0.6661], ["O", 0.7035, 0.8667, 0.8215], ["O", 0.4227, 0.8584, 0.7875], ["Al", 0.0719, 0.2623, 0.4769], ["O", 0.9856, 0.9368, 0.4857], ["O", 0.8101, 0.7475, 0.9008], ["O", 0.1837, 0.6809, 0.7115], ["Ta", 0.1585, 0.7559, 0.9352], ["Al", 0.3841, 0.353, 0.5792], ["O", 0.1387, 0.648, 0.9813], ["O", 0.6105, 0.0037, 0.7716], ["Al", 0.8627, 0.4171, 0.9196], ["O", 0.5379, 0.7677, 0.8797], ["O", 0.4044, 0.6169, 0.8353], ["O", 0.5002, 0.4978, 0.7271], ["O", 0.3626, 0.3114, 0.5317], ["Ta", 0.3923, 0.687, 0.8851], ["Al", 0.4454, 0.0982, 0.5928], ["O", 0.245, 0.3438, 0.6015], ["O", 0.683, 0.9297, 0.6673], ["Al", 0.8449, 0.4495, 0.4795]]}, "structure_after_r2scan": {"lattice_angstrom": [[11.336, 0.0, 0.0], [0.0, 11.336, 0.0], [0.0, 0.0, 33.696]], "sites_fractional": [["Ga", 0.0088, 0.0258, 0.4373], ["Ga", 0.2337, 0.2376, 0.4135], ["Ga", 0.0418, 0.501, 0.4225], ["Ga", 0.2373, 0.7167, 0.4219], ["Ga", 0.5284, 0.0342, 0.4169], ["Ga", 0.7406, 0.2476, 0.4091], ["Ga", 0.5052, 0.4889, 0.415], ["Ga", 0.7456, 0.6651, 0.4282], ["As", 0.1259, 0.3726, 0.3721], ["As", 0.376, 0.1236, 0.377], ["As", 0.1248, 0.8786, 0.3878], ["As", 0.3729, 0.6169, 0.3771], ["As", 0.6264, 0.3801, 0.3689], ["As", 0.8809, 0.1142, 0.3808], ["As", 0.6385, 0.8685, 0.3861], ["As", 0.8886, 0.6114, 0.3788], ["Ga", 0.994, 0.2445, 0.3359], ["Ga", 0.2442, 0.9928, 0.3386], ["Ga", 0.0047, 0.757, 0.3398], ["Ga", 0.2501, 0.4993, 0.3338], ["Ga", 0.4957, 0.2482, 0.334], ["Ga", 0.7485, 0.9944, 0.3385], ["Ga", 0.5053, 0.7556, 0.3396], ["Ga", 0.7582, 0.5078, 0.3335], ["As", 0.125, 0.125, 0.2944], ["As", 0.375, 0.375, 0.2944], ["As", 0.125, 0.625, 0.2944], ["As", 0.375, 0.875, 0.2944], ["As", 0.625, 0.125, 0.2944], ["As", 0.875, 0.375, 0.2944], ["As", 0.625, 0.625, 0.2944], ["As", 0.875, 0.875, 0.2944], ["Ga", 0.0, 0.0, 0.2523], ["Ga", 0.25, 0.25, 0.2523], ["Ga", 0.0, 0.5, 0.2523], ["Ga", 0.25, 0.75, 0.2523], ["Ga", 0.5, 0.0, 0.2523], ["Ga", 0.75, 0.25, 0.2523], ["Ga", 0.5, 0.5, 0.2523], ["Ga", 0.75, 0.75, 0.2523], ["As", 0.125, 0.375, 0.2103], ["As", 0.375, 0.125, 0.2103], ["As", 0.125, 0.875, 0.2103], ["As", 0.375, 0.625, 0.2103], ["As", 0.625, 0.375, 0.2103], ["As", 0.875, 0.125, 0.2103], ["As", 0.625, 0.875, 0.2103], ["As", 0.875, 0.625, 0.2103], ["Ga", 0.0, 0.25, 0.1682], ["Ga", 0.25, 0.0, 0.1682], ["Ga", 0.0, 0.75, 0.1682], ["Ga", 0.25, 0.5, 0.1682], ["Ga", 0.5, 0.25, 0.1682], ["Ga", 0.75, 0.0, 0.1682], ["Ga", 0.5, 0.75, 0.1682], ["Ga", 0.75, 0.5, 0.1682], ["As", 0.125, 0.125, 0.1262], ["As", 0.375, 0.375, 0.1262], ["As", 0.125, 0.625, 0.1262], ["As", 0.375, 0.875, 0.1262], ["As", 0.625, 0.125, 0.1262], ["As", 0.875, 0.375, 0.1262], ["As", 0.625, 0.625, 0.1262], ["As", 0.875, 0.875, 0.1262], ["Ga", 0.0019, 0.0009, 0.0839], ["Ga", 0.2506, 0.2487, 0.0834], ["Ga", 0.9982, 0.4987, 0.084], ["Ga", 0.2507, 0.7502, 0.0829], ["Ga", 0.4959, 0.0025, 0.0858], ["Ga", 0.7444, 0.2581, 0.0875], ["Ga", 0.4988, 0.504, 0.0818], ["Ga", 0.7513, 0.7452, 0.0843], ["As", 0.1207, 0.373, 0.0416], ["As", 0.3684, 0.1151, 0.0418], ["As", 0.136, 0.8856, 0.04], ["As", 0.3713, 0.6253, 0.0367], ["As", 0.634, 0.3763, 0.0403], ["As", 0.8696, 0.1379, 0.0484], ["As", 0.6235, 0.8755, 0.0467], ["As", 0.8666, 0.6122, 0.0387], ["Ga", 0.9864, 0.2516, 0.0013], ["Ga", 0.2734, 0.9925, 0.9832], ["Ga", 0.0139, 0.734, 0.0089], ["Ga", 0.2242, 0.508, 0.9969], ["Ga", 0.5242, 0.2218, 0.0081], ["Ga", 0.7365, 0.0196, 0.0107], ["Ga", 0.489, 0.7767, 0.0017], ["Ga", 0.7743, 0.4625, 0.9916], ["O", 0.5834, 0.0673, 0.7002], ["O", 0.7772, 0.4382, 0.8088], ["O", 0.3978, 0.4982, 0.9045], ["O", 0.2475, 0.5161, 0.5121], ["Al", 0.5078, 0.69, 0.4765], ["Al", 0.8884, 0.389, 0.8405], ["Al", 0.5052, 0.5867, 0.5627], ["O", 0.7215, 0.4469, 0.733], ["O", 0.8221, 0.7363, 0.6349], ["O", 0.2399, 0.7503, 0.8765], ["O", 0.2697, 0.1387, 0.9558], ["Ta", 0.1404, 0.4694, 0.7987], ["O", 0.6381, 0.2207, 0.7592], ["Al", 0.8397, 0.1233, 0.8758], ["O", 0.566, 0.3849, 0.6605], ["O", 0.8142, 0.5922, 0.4694], ["O", 0.4689, 0.2978, 0.9628], ["O", 0.9181, 0.8786, 0.771], ["O", 0.2123, 0.3315, 0.4586], ["O", 0.9881, 0.8016, 0.8507], ["O", 0.0385, 0.1606, 0.6058], ["O", 0.9, 0.3502, 0.9668], ["Ta", 0.2899, 0.6694, 0.5208], ["O", 0.5223, 0.0044, 0.5577], ["O", 0.1248, 0.1422, 0.4388], ["O", 0.9912, 0.8148, 0.6971], ["O", 0.6892, 0.137, 0.8846], ["Ta", 0.707, 0.739, 0.6757], ["O", 0.9005, 0.4966, 0.8783], ["O", 0.8032, 0.6834, 0.7173], ["O", 0.4451, 0.0071, 0.6351], ["O", 0.607, 0.1736, 0.4318], ["O", 0.3119, 0.6887, 0.9419], ["O", 0.6047, 0.6986, 0.9705], ["O", 0.352, 0.7285, 0.469], ["Al", 0.9875, 0.9378, 0.7282], ["O", 0.1316, 0.6165, 0.4432], ["O", 0.9341, 0.1498, 0.4732], ["O", 0.4693, 0.586, 0.5119], ["Ta", 0.2735, 0.9463, 0.7676], ["O", 0.707, 0.3478, 0.588], ["Ta", 0.3302, 0.2768, 0.9365], ["Ta", 0.6607, 0.7553, 0.9227], ["Ta", 0.6221, 0.3297, 0.717], ["O", 0.3947, 0.9871, 0.7232], ["O", 0.8034, 0.4058, 0.5257], ["Al", 0.9138, 0.0884, 0.5881], ["O", 0.1309, 0.6903, 0.6216], ["Ta", 0.7486, 0.0707, 0.677], ["Al", 0.5854, 0.2849, 0.4694], ["O", 0.472, 0.2302, 0.5988], ["Ta", 0.8536, 0.8642, 0.82], ["O", 0.9698, 0.5766, 0.6641], ["O", 0.3533, 0.5558, 0.6567], ["O", 0.4426, 0.2492, 0.7279], ["Ta", 0.5692, 0.807, 0.7748], ["Al", 0.1369, 0.7628, 0.8367], ["Al", 0.0281, 0.8554, 0.5281], ["O", 0.6386, 0.6484, 0.7758], ["Ta", 0.9574, 0.6682, 0.6086], ["Ta", 0.4092, 0.4217, 0.8483], ["O", 0.5614, 0.352, 0.8642], ["O", 0.4722, 0.4511, 0.5881], ["O", 0.9543, 0.5582, 0.7545], ["O", 0.8475, 0.9589, 0.9768], ["O", 0.8999, 0.5314, 0.5886], ["Ta", 0.9915, 0.9803, 0.9521], ["O", 0.0116, 0.375, 0.8105], ["O", 0.868, 0.2809, 0.8786], ["Ta", 0.5402, 0.1862, 0.8708], ["Al", 0.5331, 0.0078, 0.9485], ["O", 0.6129, 0.232, 0.5161], ["O", 0.7416, 0.4874, 0.9398], ["O", 0.4617, 0.3854, 0.4584], ["O", 0.2347, 0.4201, 0.8395], ["O", 0.0961, 0.2378, 0.5243], ["Ta", 0.7858, 0.5658, 0.7754], ["O", 0.5194, 0.1334, 0.8197], ["O", 0.3633, 0.2716, 0.8799], ["O", 0.5847, 0.6241, 0.4372], ["O", 0.0545, 0.6497, 0.8994], ["O", 0.191, 0.8803, 0.8093], ["O", 0.7247, 0.3521, 0.4533], ["O", 0.9942, 0.7984, 0.9571], ["O", 0.0451, 0.1115, 0.9793], ["Ta", 0.1622, 0.2036, 0.5728], ["Ta", 0.4883, 0.9316, 0.6801], ["O", 0.4329, 0.3734, 0.7967], ["Ta", 0.5027, 0.1134, 0.7616], ["O", 0.1278, 0.6299, 0.8101], ["O", 0.9702, 0.9844, 0.5534], ["Al", 0.7376, 0.2697, 0.542], ["O", 0.1369, 0.973, 0.7368], ["O", 0.6548, 0.5925, 0.5709], ["O", 0.5788, 0.8031, 0.5012], ["Ta", 0.2551, 0.6837, 0.659], ["O", 0.3602, 0.807, 0.6694], ["O", 0.9625, 0.7549, 0.5629], ["O", 0.2315, 0.4252, 0.7544], ["O", 0.1688, 0.9137, 0.943], ["O", 0.8512, 0.0201, 0.8364], ["Al", 0.9179, 0.654, 0.8712], ["O", 0.6427, 0.9135, 0.9293], ["O", 0.872, 0.0283, 0.7092], ["O", 0.6119, 0.0978, 0.9832], ["O", 0.236, 0.3988, 0.9556], ["O", 0.2801, 0.0885, 0.5754], ["Ta", 0.5857, 0.9652, 0.5087], ["O", 0.8486, 0.6639, 0.8189], ["Al", 0.8879, 0.0489, 0.5097], ["O", 0.9402, 0.0503, 0.9065], ["O", 0.4837, 0.0098, 0.4689], ["O", 0.8375, 0.1573, 0.5493], ["Al", 0.3215, 0.3903, 0.4892], ["O", 0.4252, 0.9138, 0.9727], ["Ta", 0.9937, 0.6543, 0.7095], ["O", 0.1652, 0.7784, 0.5248], ["O", 0.576, 0.7986, 0.7171], ["O", 0.4691, 0.0938, 0.9119], ["Al", 0.3795, 0.3814, 0.7485], ["O", 0.7432, 0.9948, 0.5004], ["O", 0.3729, 0.6775, 0.5701], ["Al", 0.4939, 0.5182, 0.674], ["O", 0.9758, 0.3923, 0.4598], ["O", 0.729, 0.235, 0.6841], ["Al", 0.5711, 0.3449, 0.6108], ["O", 0.8118, 0.0664, 0.6268], ["O", 0.3335, 0.0873, 0.7848], ["Al", 0.7637, 0.4892, 0.5682], ["O", 0.5969, 0.6291, 0.6615], ["O", 0.6878, 0.8363, 0.8166], ["O", 0.4065, 0.8213, 0.7804], ["Al", 0.0605, 0.2549, 0.4733], ["O", 0.9802, 0.9269, 0.483], ["O", 0.8036, 0.7278, 0.8975], ["O", 0.1689, 0.6567, 0.7055], ["Ta", 0.1488, 0.7377, 0.933], ["Al", 0.3729, 0.3382, 0.5755], ["O", 0.1257, 0.6342, 0.9807], ["O", 0.5918, 0.9739, 0.7682], ["Al", 0.8525, 0.4007, 0.918], ["O", 0.5322, 0.7282, 0.8887], ["O", 0.4005, 0.5906, 0.837], ["O", 0.4846, 0.4679, 0.7229], ["O", 0.3528, 0.2982, 0.5278], ["Ta", 0.3828, 0.6546, 0.89], ["Al", 0.4291, 0.0813, 0.5893], ["O", 0.2329, 0.3322, 0.5972], ["O", 0.6651, 0.9032, 0.6615], ["Al", 0.8336, 0.4426, 0.4762]]}, "definitions": "The barrier for holes is the channel's valence edge less the insulator's, and that for electrons is the insulator's conduction edge less the channel's. By our own rule, the glass's valence edge passes over one filled level for every 20 anions, which in oxides usually puts it 0.2 to 0.7 eV under the highest, and with nitrogen can put it further. Its conduction edge passes over up to as many empty levels that are spread over fewer than ten atoms.", "run_times": ["r²SCAN and HSE06 on the channel's crystal in our DFT code (8 atoms): 46 s on 16 vCPUs (Intel Xeon).", "melt, quench and vibrations of the glass with PET-MAD, 6 runs (108 atoms): 1,697 to 1,790 s each on 4 vCPUs (AMD EPYC).", "r²SCAN relaxation of the glass in our DFT code, 6 runs (108 atoms): 125 to 575 s each on 16 vCPUs (AMD EPYC).", "levels of the glass in our DFT code, once with HSE06 and twice with dielectric-dependent PBE0, 6 runs (108 atoms): 189 to 618 s each on 16 vCPUs (AMD EPYC, Intel Xeon).", "melt and quench of the insulator on the channel with PET-MAD, 10 runs (238 atoms): 614 to 1,431 s each on 16 vCPUs (AMD EPYC, Intel Xeon).", "r²SCAN relaxation of the stack in our DFT code, 10 runs (238 atoms): 242 to 661 s each on 16 vCPUs (AMD EPYC, Intel Xeon)."]}